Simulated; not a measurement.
{"formula": "MgAl6O10", "space_group": "Cm", "property": "relaxed structure and formation energy", "method": {"name": "r²SCAN", "program": "dft", "known_error": "On oxides and halides in our tests, it missed measured formation enthalpies by 0.07 eV per atom and volumes by 1% on average. Its competing phases and elements may have used any of our builds. Put on one zero, their energies agreed within 0.13 meV per atom in nine of ten, but about one magnetic run in fifty ended in another state."}, "notes": ["A learned potential took the relaxation's first steps, and DFT finished it. No distortion of lower symmetry was looked for, except any that an order of spins or orbitals brings, so the crystal may be unstable against one.", "The hull is built from a list of measured and predicted phases of these elements, in the same method. Most of those were relaxed by a learned potential and then loosely by DFT, which in a few left the potential's cell as it was.", "A label such as Mg1 counts that element's sites, in the structure's order.", "The formation energy is relative to hcp Mg, fcc Al and O₂ molecules.", "The gap in r²SCAN is typically 20 to 30% too narrow, by our tests."], "caution": "Some of these results are doubtful; see the notes after them.", "values": {"formation_energy_eV_per_atom": -3.221, "energy_above_hull_meV_per_atom": 65, "cohesive_energy_eV_per_atom": 6.26, "band_gap_eV": 3.76, "density_g_per_cm3": 3.61, "volume_Å3_per_atom": 9.36, "magnetic_order": "none", "dimensions_of_bonding": 3, "is_polar": true, "nearest_neighbours_Å": {"Al–O": 1.73, "Mg–O": 1.88}, "neighbours": {"Mg1 and Mg3": "4 O at 1.88 to 1.97 Å [MgO₄ tetrahedron]", "Mg2 and Mg4": "4 O at 1.88 to 1.97 Å [MgO₄ tetrahedron, angles 102 to 116°]", "Al1, Al2, Al5, Al7, Al9, Al10, Al13, Al14, Al16, Al17, Al18 and Al19": "6 O at 1.80 to 2.01 Å [AlO₆ octahedron, uneven bonds, angles 80 to 101°]", "Al3, Al4 and Al8": "4 O at 1.73 to 1.85 Å [AlO₄ tetrahedron, angles 104 to 114°]", "Al6 and Al15": "6 O at 1.78 to 2.10 Å [AlO₆ octahedron, uneven bonds, angles 81 to 108°]", "Al11 and Al12": "4 O at 1.73 to 1.90 Å [AlO₄ tetrahedron, angles 105 to 116°]", "O1, O8, O9, O13, O15, O18, O20, O26 and O28": "4 Al at 1.79 to 2.03 Å", "O2, O5, O7, O12, O17, O22, O24 and O27": "1 Mg at 1.90 to 1.97 Å and 3 Al at 1.85 to 1.99 Å", "O3, O16, O21, O25 and O30": "3 Al at 1.73 to 1.97 Å", "O4 and O29": "3 Al at 1.88 to 1.89 Å and 1 Mg at 1.91 Å", "O6": "4 Al (1 at 1.80 and 3 at 1.93 Å)", "O10": "2 Al at 1.79 Å and 1 Mg at 1.88 Å", "O11": "3 Al at 1.80 Å", "O14 and O23": "4 Al at 1.84 to 2.10 Å", "O19": "1 Mg at 1.88 Å and 3 Al (1 at 1.91 and 2 at 1.92 Å)"}, "shortest_distances_of_other_pairs_Å": {"Al–Al": 2.63, "Mg–Al": 3.15, "Mg–Mg": 3.44}, "lowest_mixture_of_other_formulas": [{"formula": "Al2O3", "space_group": "R-3c", "share_of_atoms": 0.588, "formation_energy_eV_per_atom": -3.308, "structure_is_from": "the Materials Project"}, {"formula": "MgAl2O4", "space_group": "Fd-3m", "share_of_atoms": 0.412, "formation_energy_eV_per_atom": -3.254, "structure_is_from": "the Materials Project"}], "energy_above_that_mixture_meV_per_atom": 65}, "structure": {"cell": {"a": 9.746, "b": 5.666, "c": 23.282, "beta": 98.05}, "sites": [["Mg", "2a", 0.0008, 0, -0.0002], ["Mg", "2a", 0.0526, 0, 0.149], ["Mg", "2a", 0.403, 0, 0.2022], ["Mg", "2a", 0.4592, 0, 0.3571], ["Al", "2a", 0.118, 0, 0.8705], ["Al", "2a", 0.1366, 0, 0.3768], ["Al", "2a", 0.1931, 0, 0.5945], ["Al", "2a", 0.2508, 0, 0.7514], ["Al", "2a", 0.326, 0, 0.9743], ["Al", "2a", 0.5124, 0, 0.5693], ["Al", "2a", 0.5252, 0, 0.0736], ["Al", "2a", 0.649, 0, 0.9435], ["Al", "2a", 0.7204, 0, 0.6755], ["Al", "2a", 0.7277, 0, 0.175], ["Al", "2a", 0.7959, 0, 0.4014], ["Al", "2a", 0.8544, 0, 0.5505], ["Al", "2a", 0.9262, 0, 0.7791], ["Al", "2a", 0.9303, 0, 0.276], ["Al", "4b", 0.0758, 0.2499, 0.4746], ["Al", "4b", 0.1779, 0.248, 0.2759], ["Al", "4b", 0.2772, 0.2479, 0.0736], ["Al", "4b", 0.3766, 0.2589, 0.8705], ["Al", "4b", 0.4766, 0.2455, 0.6758], ["O", "2a", 0.0647, 0, 0.7233], ["O", "2a", 0.0818, 0, 0.2314], ["O", "2a", 0.1633, 0, 0.5197], ["O", "2a", 0.1951, 0, 0.0266], ["O", "2a", 0.2634, 0, 0.3213], ["O", "2a", 0.277, 0, 0.8295], ["O", "2a", 0.3741, 0, 0.1169], ["O", "2a", 0.3794, 0, 0.6249], ["O", "2a", 0.4627, 0, 0.9225], ["O", "2a", 0.4906, 0, 0.4386], ["O", "2a", 0.5683, 0, 0.7117], ["O", "2a", 0.5981, 0, 0.2273], ["O", "2a", 0.6708, 0, 0.5286], ["O", "2a", 0.6765, 0, 0.0234], ["O", "2a", 0.7773, 0, 0.3212], ["O", "2a", 0.7923, 0, 0.8276], ["O", "2a", 0.8569, 0, 0.1187], ["O", "2a", 0.8769, 0, 0.6328], ["O", "2a", 0.973, 0, 0.918], ["O", "2a", 0.9826, 0, 0.4255], ["O", "4b", 0.0178, 0.2242, 0.8274], ["O", "4b", 0.0345, 0.2243, 0.3207], ["O", "4b", 0.1226, 0.2607, 0.6272], ["O", "4b", 0.1343, 0.2785, 0.1189], ["O", "4b", 0.2088, 0.2487, 0.4214], ["O", "4b", 0.231, 0.2312, 0.9226], ["O", "4b", 0.3192, 0.28, 0.227], ["O", "4b", 0.3287, 0.2643, 0.7232], ["O", "4b", 0.4182, 0.2219, 0.0264], ["O", "4b", 0.4422, 0.2539, 0.5306]], "relaxed_in": "r²SCAN", "before_relaxation": {"source": "a calculated one from the Materials Project", "space_group": "Cm", "cell": {"a": 9.847, "b": 5.726, "c": 23.534, "beta": 98.03}, "sites": [["Mg", "2a", 0, 0, 0], ["Mg", "2a", 0.0512, 0, 0.149], ["Mg", "2a", 0.4013, 0, 0.2025], ["Mg", "2a", 0.4579, 0, 0.3572], ["Al", "2a", 0.1179, 0, 0.8706], ["Al", "2a", 0.1354, 0, 0.3765], ["Al", "2a", 0.1932, 0, 0.594], ["Al", "2a", 0.2516, 0, 0.7513], ["Al", "2a", 0.3256, 0, 0.9746], ["Al", "2a", 0.5125, 0, 0.5689], ["Al", "2a", 0.524, 0, 0.0739], ["Al", "2a", 0.6489, 0, 0.9438], ["Al", "2a", 0.721, 0, 0.6751], ["Al", "2a", 0.7262, 0, 0.1752], ["Al", "2a", 0.7946, 0, 0.4011], ["Al", "2a", 0.8553, 0, 0.5504], ["Al", "2a", 0.9268, 0, 0.7793], ["Al", "2a", 0.9287, 0, 0.2761], ["Al", "4b", 0.0759, 0.2498, 0.4744], ["Al", "4b", 0.1762, 0.248, 0.2759], ["Al", "4b", 0.2762, 0.2478, 0.0738], ["Al", "4b", 0.3768, 0.2594, 0.8705], ["Al", "4b", 0.4774, 0.2456, 0.6755], ["O", "2a", 0.0656, 0, 0.7233], ["O", "2a", 0.0802, 0, 0.2314], ["O", "2a", 0.1635, 0, 0.5192], ["O", "2a", 0.1945, 0, 0.0269], ["O", "2a", 0.262, 0, 0.3212], ["O", "2a", 0.2773, 0, 0.8295], ["O", "2a", 0.3729, 0, 0.1173], ["O", "2a", 0.3796, 0, 0.6244], ["O", "2a", 0.4627, 0, 0.9228], ["O", "2a", 0.4909, 0, 0.4388], ["O", "2a", 0.5689, 0, 0.711], ["O", "2a", 0.5965, 0, 0.2274], ["O", "2a", 0.6717, 0, 0.5285], ["O", "2a", 0.6757, 0, 0.0236], ["O", "2a", 0.7758, 0, 0.3212], ["O", "2a", 0.7925, 0, 0.8276], ["O", "2a", 0.8555, 0, 0.1189], ["O", "2a", 0.8777, 0, 0.6328], ["O", "2a", 0.973, 0, 0.9183], ["O", "2a", 0.9815, 0, 0.4254], ["O", "4b", 0.0181, 0.2244, 0.8276], ["O", "4b", 0.0329, 0.2242, 0.3206], ["O", "4b", 0.1235, 0.2603, 0.6269], ["O", "4b", 0.1331, 0.2786, 0.1191], ["O", "4b", 0.2081, 0.2482, 0.4209], ["O", "4b", 0.231, 0.2313, 0.9229], ["O", "4b", 0.3174, 0.2802, 0.2271], ["O", "4b", 0.3295, 0.2642, 0.7231], ["O", "4b", 0.4173, 0.2218, 0.0268], ["O", "4b", 0.4427, 0.2541, 0.5305]]}}, "notes_on_the_results": {"notes": ["Through their 4 O, Mg1 to Mg3 each share corners with 12 Al. Through its 4 O, Mg4 shares corners with 11 Al. Through its 4 to 6 O, each Al shares edges with 0 to 6 Al, and corners with 0 to 6 Mg and 0 to 12 Al (Al–O–Al 116 to 134°).", "Another structure of this formula, one from the Materials Project in space group Cm too but with its atoms arranged differently, lies 27 meV per atom below the crystal. That structure has a formation energy of −3.248 eV per atom and 9.3 Å³ per atom, and is listed with 68 atoms in its primitive cell. On its own mesh of k-points, that structure's gap is 4.5 eV in r²SCAN.", "No moments survive from a start with parallel spins.", "Whether the band gap is direct is left open, since the calculated cell is nearly 5 copies of a smaller one, whose bands it folds together."]}, "run_times": {"relaxation_and_ground_state": ["The learned potential PET-MAD, first guess at the structure, which DFT may not use (68 atoms): 22 s on 4 vCPUs (AMD EPYC).", "r²SCAN single point, 2 runs (68 atoms): 49 s (64 k-points) and 61 s (16 k-points, spin-polarised) on 16 vCPUs (Intel Xeon).", "r²SCAN relaxation (68 atoms, 16 k-points, 5 steps): 19 s on 16 vCPUs (Intel Xeon).", "r²SCAN single point with band energies, 3 runs (68 atoms, 16 k-points): from 22 s (bands at 14 k-points) to 60 s (bands at 48 k-points) on 16 vCPUs (Intel Xeon), summing to 2.2 min.", "Together these used 71 vCPU-minutes."]}}